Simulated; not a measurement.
{"formula": "C12H10Cl3NO3S", "space_group": "P2_1/m", "property": "effective masses", "method": {"name": "r²SCAN+rVV10 without spin–orbit coupling or phonons, as the bare bands' conductivity masses, averaged over each edge's carriers at 300 K", "program": "The DFT code and BoltzTraP2 26.3.1"}, "notes": ["A carrier's mass is the harmonic mean over directions.", "The distance to the next band is the least at one k-point, among the states within 0.1 eV of the edge.", "A density-of-states mass gives the effective density of states at 300 K, and can lie under the conductivity mass where a band isn't parabolic.", "Values are capped at 50 mₑ. A heavier mass is only rough, and the interpolation's noise can make it far too light.", "Coordinates of k are in the reciprocal axes of the conventional cell.", "The remaining notes are on the crystal's structure and ground state.", "In a crystal of molecules, the gap in r²SCAN+rVV10 was typically 35 to 45% narrower than by G₀W₀ in our tests."], "caution": "Some of these results are doubtful; see the notes after them.", "structure": {"cell": {"a": 9.762, "b": 6.541, "c": 10.756, "beta": 95.49}, "sites": [["C", "2e", -0.0054, 0.25, 0.03], ["C", "2e", 0.0564, 0.25, 0.9189], ["C", "2e", 0.2897, 0.25, 0.3848], ["C", "2e", 0.3476, 0.25, 0.2715], ["C", "2e", 0.3699, 0.25, 0.4983], ["C", "2e", 0.4897, 0.25, 0.2723], ["C", "2e", 0.5121, 0.25, 0.4981], ["C", "2e", 0.5712, 0.25, 0.3858], ["C", "2e", 0.7727, 0.25, 0.9151], ["C", "2e", 0.8322, 0.25, 0.8031], ["C", "2e", 0.8525, 0.25, 0.0291], ["C", "2e", 0.9747, 0.25, 0.8054], ["H", "2e", 0.0577, 0.25, 0.1184], ["H", "2e", 0.2833, 0.25, 0.1838], ["H", "2e", 0.3233, 0.25, 0.5855], ["H", "2e", 0.5363, 0.25, 0.1848], ["H", "2e", 0.5764, 0.25, 0.5859], ["H", "2e", 0.7702, 0.25, 0.7142], ["H", "2e", 0.8056, 0.25, 0.1162], ["H", "2e", 0.9605, 0.25, 0.6138], ["H", "4f", 0.0992, 0.1215, 0.6805], ["O", "2e", 0.8094, 0.25, 0.5138], ["O", "4f", 0.2155, 0.5656, 0.6851], ["N", "2e", 0.0364, 0.25, 0.6881], ["S", "2e", 0.752, 0.25, 0.3834], ["Cl", "2e", 0.1112, 0.25, 0.3832], ["Cl", "2e", 0.2335, 0.25, 0.9223], ["Cl", "2e", 0.5948, 0.25, 0.9115]], "relaxed_in": "r²SCAN+rVV10", "starting_structure": "a measured one from the Crystallography Open Database"}, "values": {"electron_mass_mₑ": 9.6, "electron_masses_by_direction_mₑ": {"along b": 6.3, "at 5° from a": 8.1, "at 5° from the normal to the ab plane": 34}, "electron_density_of_states_mass_mₑ": 7.7, "effective_density_of_conduction_states_at_300_K_per_cm3": 5.3e+20, "conduction_bottom_at": "Γ", "distance_to_the_next_conduction_band_eV": 0.02, "hole_mass_mₑ": 4.1, "hole_masses_by_direction_mₑ": {"along a": 2.4, "along b": 3.2, "normal to the ab plane": "over 50"}, "hole_density_of_states_mass_mₑ": 4.5, "effective_density_of_valence_states_at_300_K_per_cm3": 2.4e+20, "valence_top_at": "zone-boundary point k = (0, 0, 0.5)", "distance_to_the_next_valence_band_eV": 0.03}, "ground_state": {"method": "r²SCAN+rVV10", "program": "dft", "energy_above_hull_meV_per_atom": 254, "magnetic_order": "none"}, "notes_on_the_results": {"notes": ["The conduction band comes within 0.02 eV of its bottom at the zone-boundary point k = (0, 0, 0.5) too.", "Holes, whose edge lies at the zone-boundary point k = (0, 0, 0.5): 2.38 mₑ along a, 3.17 along b and 200 normal to the ab plane, with a harmonic mean of 4.05. Their density-of-states mass, with all bands and valleys, is 4.45 mₑ. At the edge's own wavevector, the next band lies 0.24 eV lower. Among the states within 0.1 eV of the edge, that vertical distance falls to about 0.03 eV.", "HSE06 puts the valence top at Γ, so the holes' masses may differ from these.", "The remaining notes are on the crystal's structure and ground state.", "Its volume ends 5% smaller than in the measured structure from which it began. The calculation leaves out thermal and zero-point expansion."], "on_the_method": {"known_error": "We have no test on crystals of molecules or on bands as narrow as its electrons' and holes', whose masses depend strongly on the functional, and whose real carriers often hop as small polarons."}}, "run_times": {"this_property": ["r²SCAN+rVV10 single point with band energies, 6 runs (60 atoms, 18 k-points): from 10 s (bands at 2 k-points) to 67 s (bands at 320 k-points) on 16 vCPUs (AMD EPYC), summing to 3.2 min.", "BoltzTraP2, band interpolation and Boltzmann transport (60 atoms, 11 bands, 234 irreducible k-points): 3 s on 4 vCPUs (Intel Xeon).", "Together these used 52 vCPU-minutes."]}}